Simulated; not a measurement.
{"formula": "Ba2PdAg", "space_group": "Fm-3m", "property": "relaxed structure and formation energy", "method": {"name": "r²SCAN", "program": "dft", "known_error": "On alloys and other crystals with few anions or none in our tests, it missed measured formation enthalpies by 0.05 eV per atom and volumes by 1.5% on average. Its competing phases and elements may have used any of our builds. Put on one zero, their energies agreed within 0.13 meV per atom in nine of ten, but about one magnetic run in fifty ended in another state."}, "notes": ["A learned potential took the relaxation's first steps, and DFT finished it. No distortion of lower symmetry was looked for, except any that an order of spins or orbitals brings, so the crystal may be unstable against one.", "The hull is built from a list of measured and predicted phases of these elements, in the same method. Most of those were relaxed by a learned potential and then loosely by DFT, which in a few left the potential's cell as it was.", "In our tests the cohesive energies of 22 transition metals missed by 0.4 eV per atom on average, and a compound carries its elements' errors in proportion.", "The states at the Fermi level are averaged over about 0.1 eV.", "The formation energy is relative to bcc Ba, fcc Pd (ferromagnetic in r²SCAN, unlike the real metal; the moments lower that metal by about 10 meV per Pd atom) and fcc Ag."], "structure": {"cell": {"a": 7.921}, "sites": [["Ba", "8c", 0.25, 0.25, 0.25], ["Pd", "4a", 0, 0, 0], ["Ag", "4b", 0.5, 0.5, 0.5]], "relaxed_in": "r²SCAN", "before_relaxation": {"source": "a calculated one from the Alexandria database", "space_group": "Fm-3m", "cell": {"a": 8.018}, "sites": [["Ba", "8c", 0.25, 0.25, 0.25], ["Pd", "4a", 0, 0, 0], ["Ag", "4b", 0.5, 0.5, 0.5]]}}, "values": {"formation_energy_eV_per_atom": -0.379, "energy_above_hull_meV_per_atom": 49, "cohesive_energy_eV_per_atom": 3.14, "band_gap_eV": 0.0, "states_at_fermi_level_per_eV_per_atom": 0.5, "unenhanced_sommerfeld_coefficient_mJ_per_K2_per_mol_of_atoms": 1.18, "density_g_per_cm3": 6.53, "volume_Å3_per_atom": 31.06, "magnetic_order": "none", "dimensions_of_bonding": 3, "is_polar": false, "nearest_neighbours_Å": {"Ba–Ag": 3.43, "Ba–Pd": 3.43}, "neighbours": {"Ba": "4 Pd at 3.43 Å, 4 Ag at 3.43 Å and 6 Ba at 3.96 Å", "Pd": "8 Ba at 3.43 Å [cube]", "Ag": "8 Ba at 3.43 Å [cube]"}, "shortest_distances_of_other_pairs_Å": {"Pd–Ag": 3.96}, "lowest_mixture_of_other_formulas": [{"formula": "BaAg", "space_group": "Pnma", "share_of_atoms": 0.5, "formation_energy_eV_per_atom": -0.267, "structure_is_from": "the Materials Project"}, {"formula": "BaPd", "space_group": "P6_3/mmc", "share_of_atoms": 0.5, "formation_energy_eV_per_atom": -0.589, "structure_is_from": "the Materials Project"}], "energy_above_that_mixture_meV_per_atom": 49}, "notes_on_the_results": {"notes": ["Another structure of this formula, one from OQMD in space group P2_1/m, lies 47 meV per atom below the crystal. That structure has a formation energy of −0.426 eV per atom and 33.3 Å³ per atom, and is listed with 8 atoms in its primitive cell. On its own mesh of k-points, that structure's gap is zero in r²SCAN.", "No lower state came from starting with parallel spins."]}, "run_times": {"relaxation_and_ground_state": ["The learned potential PET-MAD, first guess at the structure, which DFT may not use (4 atoms): 15 s on 4 vCPUs (AMD EPYC).", "r²SCAN single point, 4 runs (4 atoms): from 4 s (4×4×4 k-mesh, spin-polarised) to 5 s (7×7×7 k-mesh, spin-polarised, light settings) on 4 vCPUs (AMD EPYC), summing to 18 s.", "r²SCAN relaxation, 2 runs (4 atoms, 4 steps): 5 s (7×7×7 k-mesh) and 9 s (12×12×12 k-mesh) on 4 vCPUs (AMD EPYC).", "r²SCAN single point with band energies (4 atoms, 7×7×7 k-mesh, bands at 72 k-points): 7 s on 4 vCPUs (AMD EPYC).", "Together these used 3.6 vCPU-minutes."]}}